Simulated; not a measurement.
{"formula": "La(CN2)Cl", "space_group": "P2_1/m", "property": "large polarons", "method": {"name": "r²SCAN, by Fröhlich's model and Feynman's solution of it, from the band masses, the Born charges and the vibrations at Γ", "program": "dft", "known_error": "In our tests on six simple semiconductors and halides, the electrons' coupling lay within 20% of the value that follows from measurements in five (listed by Devreese, arXiv:cond-mat/0004497) and was half of it in CuCl (whose measured phonon we took from memory), and holes, edges of d or f bands and compounds of Pb, Bi or Po weren't tested."}, "notes": ["Masses are in electron masses, at the polar phonons' energy from each band edge, and α is the Fröhlich coupling. The model leaves out short-range forces, which can trap a carrier whatever its α.", "Here k is in the reciprocal vectors of the cell that is given.", "The remaining notes are on the crystal's structure and ground state.", "The gap in r²SCAN is typically 20 to 30% too narrow, by our tests."], "caution": "Some of these results are doubtful; see the notes after them.", "structure": {"cell": {"a": 5.338, "b": 4.035, "c": 7.589, "beta": 100.43}, "sites": [["La", "2e", 0.1781, 0.25, 0.236], ["C", "2e", 0.3466, 0.25, 0.8588], ["N", "2e", 0.1225, 0.25, 0.881], ["N", "2e", 0.5676, 0.25, 0.841], ["Cl", "2e", 0.7445, 0.25, 0.4567]], "relaxed_in": "r²SCAN", "starting_structure": "a measured one from the Crystallography Open Database"}, "values": {"electron_frohlich_coupling": 5.05, "electron_polaron_binding_meV": 231, "electron_polaron_mass_m_e": null, "hole_frohlich_coupling": null, "hole_polaron_binding_meV": null, "hole_polaron_mass_m_e": null, "mean_longitudinal_polar_phonon_meV": 43}, "ground_state": {"method": "r²SCAN", "program": "dft", "energy_above_hull_meV_per_atom": 0, "magnetic_order": "none"}, "notes_on_the_results": {"notes": ["ε∞ is 4.41 and ε₀ is 13.8, and 1/ε∞ − 1/ε₀, as a mean over directions, is 0.156. The longitudinal polar modes that screen most lie between 30 and 81 meV.", "Electrons, at Γ: the conductivity mass is 2.5, and α uses ⟨√m⟩² = 2.9. Summed over the polar modes, α is 5.05, and with a mean phonon of 42 meV the length √(ħ/2mω) is 5.5 Å. The polaron is bound by 231 meV, and its mass is 15. With the band's anisotropy, the coupling is taken to add to the polaron's mass as α = 5.82 would in a round band. By direction and band, the masses run from about 1.4 to 10 or more, so one mass stands for them only roughly. The polaron's mass counts as no value, since at so strong a coupling it rises steeply with any error in α, and the carrier may trap itself.", "Holes, at a point near k = (0.5, 0.15, 0): the conductivity mass is 4.0, and α uses ⟨√m⟩² = 5.5. Summed over the polar modes, α is 7.08, and with a mean phonon of 41 meV the length √(ħ/2mω) is 4.1 Å. The polaron is bound by 340 meV, and its mass is 670. With the band's anisotropy, the coupling is taken to add to the polaron's mass as α = 10.82 would in a round band. By direction and band, the masses run from about 1.5 to 47 or more, so one mass stands for them only roughly. The polaron's binding and mass are unsure, since so strongly coupled a carrier may well trap itself and hop, which a large polaron's model doesn't describe. None of these numbers for the holes counts as a value, since in r²SCAN another valley at the zone-boundary point k = (0.5, 0, −0.5), or a flat stretch of the band, lies within 0.05 eV of their edge, and the model leaves that out."]}, "run_times": {"this_property": ["r²SCAN DFPT Γ-point phonons, permittivity and Born charges with their ground state (10 atoms, 60 k-points, further k-points of its own for the field's response): 21 s on 16 vCPUs (AMD EPYC).", "r²SCAN single point with band energies, 4 runs (10 atoms, 60 k-points): from 6 s (bands at 1 k-point) to 14 s (bands at 105 k-points) on 4 vCPUs (AMD EPYC), summing to 33 s.", "r²SCAN single point with band energies (10 atoms, 60 k-points, bands at 197 k-points): 8 s on 16 vCPUs (AMD EPYC).", "Together these used 9.9 vCPU-minutes."]}}